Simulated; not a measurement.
{"formula": "Ti2TeS6", "space_group": "C2/m", "property": "infrared spectrum", "method": {"name": "r²SCAN+rVV10, from the harmonic vibrations at Γ and the Born charges, with the response to a field in r²SCAN", "program": "dft", "known_error": "In our tests of r²SCAN on 200 measured infrared and Raman lines of 41 crystals, half of the frequencies were within 1.6% and nine in ten within 7%, soft ones worst, but no intensity was compared with a measurement."}, "notes": ["By symmetry, the optical modes are 8Ag + 4Bg, seen in Raman spectra alone; and 4Au + 8Bu, seen in infrared spectra alone.", "Only a few kinds of bond are examined in naming a mode's motion, so it may also stretch others.", "The lines are at their harmonic, transverse frequencies. Stability away from Γ wasn't calculated. Intensities are areas, averaged over directions and for a mole of the formula as it's written. A relative one has the largest as 100, and is null where symmetry forbids the line. Brackets give the direction of the field that is absorbed. Only the main shares of the kinetic energy are given.", "The values leave out spin–orbit coupling."], "caution": "Some of these results are doubtful; see the notes after them.", "structure": {"cell": {"a": 15.708, "b": 3.529, "c": 7.232, "beta": 103.86}, "sites": [["Ti", "4i", 0.3272, 0, 0.6569], ["Te", "2a", 0, 0, 0], ["S", "4i", 0.1703, 0, 0.1054], ["S", "4i", 0.1707, 0, 0.576], ["S", "4i", 0.489, 0, 0.7302]], "relaxed_in": "r²SCAN+rVV10", "starting_structure": "a calculated one from the Alexandria database"}, "values": {"infrared_active_lines": 12, "strongest_line_cm-1": null}, "ground_state": {"method": "r²SCAN+rVV10", "program": "dft", "energy_above_hull_meV_per_atom": 64, "magnetic_order": "none"}, "notes_on_the_results": {"notes": ["In r²SCAN+rVV10 the gap is only 0.25 eV, under the 0.3 eV that we ask of an infrared spectrum. So the spectrum's numbers are only as calculated, and none but the number of lines counts as a value.", "The Born charges, as means over directions and each element's atoms, are 6.05 for Ti, 6.29 for Te and −3.06 for S. A line's dipole needn't follow from the mean Born charges, since their principal values run from 1.25 to 9.06 for Ti, from 1.57 to 8.96 for Te and from −4.73 to −0.63 for S.", "The remaining notes are on the crystal's structure and ground state.", "In r²SCAN+rVV10, a gap as narrow as this crystal's is often half the real one, or less."]}, "run_times": {"this_property": ["r²SCAN+rVV10 finite-difference Γ-point phonons with their ground state (9 atoms, 225 k-points): 1.8 min on 16 vCPUs (Intel Xeon).", "r²SCAN DFPT permittivity and Born charges with their ground state (9 atoms, 225 k-points, 875-point k-mesh for the density and further k-points of its own for the field's response): 1.8 min on 16 vCPUs (Intel Xeon).", "Together these used 57 vCPU-minutes."]}}